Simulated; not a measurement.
{"title": "SiH₃Cl(g) → SiH₃* + Cl*, at the two atoms of one dimer (bare Si and bare Si) on otherwise H-covered Si(001)-2×1", "sort": "dissociative adsorption", "process": "epitaxy on Si from the vapour, or its doping, pretreatment or contamination", "equation": "SiH₃Cl(g) → SiH₃* + Cl*", "surface": "H-covered Si(001)-2×1: rows of dimers, eight to a cell. Each dangling bond bears H, except at the reacting site. The site is the two atoms of one dimer (Si and Si), which are bare. What it costs to uncover a site isn't counted. In the equation, * marks a group on the surface.", "molecules": ["chlorosilane"], "series": [{"series": "dissociative adsorption, as the reaction changes (crystal: Si; face: (001)-2×1; cover of the other sites: H; at the two atoms of one dimer (bare Si and bare Si))", "what_changes": "the reaction", "here": "SiH₃Cl(g) → SiH₃* + Cl*"}, {"series": "dissociative adsorption, as the crystal changes (reaction: SiH₃Cl(g) → SiH₃* + Cl*; face: (001)-2×1; cover of the other sites: H; site: the two atoms of one dimer)", "what_changes": "the crystal", "here": "Si, at the two atoms of one dimer (bare Si and bare Si)"}, {"series": "dissociative adsorption, as the face changes (reaction: SiH₃Cl(g) → SiH₃* + Cl*; crystal: Si; cover of the other sites: H)", "what_changes": "the face", "here": "(001)-2×1, at the two atoms of one dimer (bare Si and bare Si)"}, {"series": "dissociative adsorption, as the cover of the other sites changes (reaction: SiH₃Cl(g) → SiH₃* + Cl*; crystal: Si; face: (001)-2×1; at the two atoms of one dimer (bare Si and bare Si))", "what_changes": "the cover of the other sites", "here": "H"}, {"series": "dissociative adsorption, as the site changes (reaction: SiH₃Cl(g) → SiH₃* + Cl*; crystal: Si; face: (001)-2×1; cover of the other sites: H)", "what_changes": "the site", "here": "at the two atoms of one dimer (bare Si and bare Si)"}, {"series": "dissociative adsorption, as the site's atoms change (reaction: SiH₃Cl(g) → SiH₃* + Cl*; crystal: Si; face: (001)-2×1; cover of the other sites: H; site: the two atoms of one dimer)", "what_changes": "the site's atoms", "here": "at the two atoms of one dimer (bare Si and bare Si)"}], "method": {"slab": "The slab has 7 atomic layers, and was built at the bulk's r²SCAN+rVV10 lattice constants. Its lowest two layers are held, as is the underside's ending of H. The top's reconstruction and cover were chosen, and weren't tested against others. For this record DFT relaxed all but the 64 held atoms of the slab's 158 (Si₁₁₂H₄₆), in a periodic cell of 15.37 by 15.37 Å at 90° (2.36 nm²) that is 27.5 Å high.", "dft": "Plane-wave PAW DFT in our DFT code, with a cutoff of 510 eV (around which the plane waves fade out), the single k-point (0.25, 0.25), Gaussian smearing of 0.02 eV and a dipole correction. Each gas is one molecule in a box, at the same cutoff. Structures were converged on r²SCAN+rVV10's own forces, to 0.03 eV/Å unless a doubt says otherwise, by our optimiser, in which a learned potential only chooses the next point. Each energy is then a single point with a search for lower electronic states, magnetic ones included. The values in HSE06-D3(BJ), rev-vdW-DF2 and RPBE are such single points on r²SCAN+rVV10's structures, and not those methods' own minima or saddles. RPBE has no dispersion term, so can put a state that dispersion binds, as it does a large adsorbed molecule, far too high.", "search": "Paths were searched with the potential PET-MAD (PET-MAD-S 1.6, learned from r²SCAN without spin), with D3(BJ) added. From 2 choices of reacting atoms it relaxed 100 poses with the bonds half made, tried to climb from 6 of them to saddles, and drove the bonds from 10 other starts, and found 8 paths, repeats included. 2 of the lowest paths were then tried in DFT. The record gives one that runs downhill from the gas if there is one, and otherwise the lowest, preferring those without side reactions. Each saddle has a negative curvature in DFT, and was followed down on both sides. A lower path, or another reaction altogether, may exist. Any barrier between the gas and the path's start wasn't searched for in DFT.", "clusters": "A value “on a cluster” is the slab's in HSE06-D3(BJ), plus the named method's less HSE06-D3(BJ)'s on H15ClSi10, which is cut from each structure around the reacting atoms, with H on its 12 cut bonds. A gas is its own cluster. Those runs are our DFT code's, all-electron and scalar-relativistic, with the functionals in x2c-TZVPPall with added diffuse functions, and with no counterpoise correction. CCSD(T) is on restricted Hartree–Fock orbitals, with a frozen core and frozen natural orbitals, in x2c-TZVPPall, and MP2 adds the step to x2c-QZVPPall with diffuse functions, without extrapolating. Whatever the cluster leaves out, such as most of a molecule's binding by dispersion, stays the hybrid's. As a test of the cut, the change from r²SCAN+rVV10 to HSE06-D3(BJ) in the barrier differs by 0.06 eV between cluster and slab, or 38% of that value.", "zero_point_terms": "They are harmonic, from the vibrations of 11 atoms at and around the reacting bonds, with all the others held. Each is for r²SCAN+rVV10's own states, and needn't suit a method whose value is between others.", "warnings": "The optimiser's points go through the program's interface for dynamics, which can warn of a trajectory's energy whenever the search jumps to an unrelated structure. A real change of electronic state at a given structure shows against its single point, and is then listed as a doubt."}, "known_errors": ["This sort of step missed our check against measurements. Against 3 measured activation energies of hydrides' and HCl's sticking on Si(001) and Ge(001), with zero-point terms added and the lowest of our mechanisms for each, r²SCAN+rVV10 was off by 0.33 eV on average (98% of their mean size), and too low in each. On the same structures the error was 0.26 eV (77%) in HSE06-D3(BJ), 0.21 eV (62%) in rev-vdW-DF2, 0.19 eV (57%) in RPBE. An apparent activation energy of sticking is only a rough measure of the saddle's energy from the gas.", "In 94 random steps of this kind, a second search with two to four times the tries found a path more than 0.1 eV lower, or one with no barrier, in 6, where barriers averaged 1.0 eV. Six slower ones hadn't ended, and neither search can find a mechanism that wasn't among its routes.", "On our structures, mostly of non-metals, VASP's single points repeated 133 of r²SCAN+rVV10's barriers to 0.008 eV on average (1% of their mean size), and 159 reaction energies to 0.012 eV (1%). A finer k-mesh moved such values by under 0.01 eV on average (under 1%), and by 0.17 eV at most.", "Energies are electronic ones, extrapolated to no smearing, with no zero-point, thermal or entropy terms and no spin–orbit coupling. They hold for this slab and coverage, and the slab's size wasn't varied for this case."], "reacting_bonds": {"site_and_mechanism": "SiH₃ goes to a surface Si atom and Cl to the other", "bonds_to_form": ["Si159–Si12", "Cl160–Si11"], "bonds_to_break": ["Si159–Cl160"]}, "outcome": "One saddle was found on the path.", "values": [{"quantity": "barrier", "definition": "The energy of the saddle less that of the adsorbed complex. The path itself starts 0.04 eV above the latter, and no barrier between those two was calculated. In RPBE, another of the path's saddles or minima gives a larger value, which is the one given.", "eV": {"r²SCAN+rVV10": 0.17, "CCSD(T) on a cluster": 0.32, "HSE06-D3(BJ)": 0.19, "rev-vdW-DF2": 0.21, "RPBE": 0.16, "ωB97M-V on a cluster": 0.31}, "agreement": "The slab's 3 methods with dispersion span 0.04 eV, or 24% of r²SCAN+rVV10's value.", "zero_point_term_to_add_eV": {"r²SCAN+rVV10": -0.02}}, {"quantity": "saddle's energy from the gas", "definition": "The energy of the saddle less that of the reactants apart. It's negative where the saddle lies below the gas's level.", "eV": {"r²SCAN+rVV10": -0.26, "CCSD(T) on a cluster": -0.16, "HSE06-D3(BJ)": -0.42, "rev-vdW-DF2": -0.24, "RPBE": 0.25, "ωB97M-V on a cluster": -0.31}, "agreement": "The slab's 3 methods with dispersion agree on the sign, and span 0.18 eV, or 69% of r²SCAN+rVV10's value. RPBE, without dispersion, has the opposite sign to r²SCAN+rVV10.", "zero_point_term_to_add_eV": {"r²SCAN+rVV10": 0.02}}, {"quantity": "reverse barrier", "definition": "The energy of the saddle less that of the path's end.", "eV": {"r²SCAN+rVV10": 2.21, "CCSD(T) on a cluster": 2.3, "HSE06-D3(BJ)": 2.19, "rev-vdW-DF2": 2.06, "RPBE": 2.06, "ωB97M-V on a cluster": 2.22}, "agreement": "The slab's 3 methods with dispersion span 0.15 eV, or 7% of r²SCAN+rVV10's value.", "zero_point_term_to_add_eV": {"r²SCAN+rVV10": 0.0}}, {"quantity": "largest rise", "definition": "Each method's own largest rise from one state to a later one, between the reactants and the products, among the states that it calculated. In r²SCAN+rVV10 it's from the adsorbed complex to the saddle.", "eV": {"r²SCAN+rVV10": 0.17, "CCSD(T) on a cluster": 0.32, "HSE06-D3(BJ)": 0.19, "rev-vdW-DF2": 0.21, "RPBE": 0.33, "ωB97M-V on a cluster": 0.31}, "agreement": "The slab's 3 methods with dispersion span 0.04 eV, or 24% of r²SCAN+rVV10's value.", "zero_point_term_to_add_eV": {"r²SCAN+rVV10": -0.02}}, {"quantity": "adsorption energy", "definition": "The energy of the adsorbed complex less that of the reactants apart. It's negative where the gas binds, before it reacts. Only places near the reacting sites were searched.", "eV": {"r²SCAN+rVV10": -0.43, "CCSD(T) on a cluster": -0.48, "HSE06-D3(BJ)": -0.61, "rev-vdW-DF2": -0.44, "RPBE": 0.33, "ωB97M-V on a cluster": -0.62}, "agreement": "The slab's 3 methods with dispersion agree on the sign, and span 0.18 eV, or 42% of r²SCAN+rVV10's value. RPBE, without dispersion, has the opposite sign to r²SCAN+rVV10.", "zero_point_term_to_add_eV": {"r²SCAN+rVV10": 0.03}}, {"quantity": "reaction energy", "definition": "The energy of the path's end less that of the reactants apart. It's negative where the step releases energy. The product is the minimum in which this path ends, and may not be the lowest.", "eV": {"r²SCAN+rVV10": -2.47, "CCSD(T) on a cluster": -2.46, "HSE06-D3(BJ)": -2.61, "rev-vdW-DF2": -2.3, "RPBE": -1.81, "ωB97M-V on a cluster": -2.53}, "agreement": "The slab's 3 methods with dispersion agree on the sign, and span 0.31 eV, or 13% of r²SCAN+rVV10's value. RPBE, without dispersion, has the same sign as r²SCAN+rVV10.", "zero_point_term_to_add_eV": {"r²SCAN+rVV10": 0.02}}], "rate_constants": {"about": "log₁₀ of rates in s⁻¹ over one saddle at one site, by harmonic transition-state theory. Each takes its method's energies, and r²SCAN+rVV10's quantum vibrations of the atoms that the zero-point terms cover, with those under 50 cm⁻¹ raised to that. The spread is that of the methods with dispersion. It isn't the whole error, since tunnelling, other paths, anharmonic motion and the other atoms' entropy are left out. None is given where a barrier is too low for the theory, or from a molecule that the method binds by under 3kT. They haven't been checked against measurements, and aren't rates of growth or etching.", "tables": [{"of": "From the gas over the saddle. It's for a free site and an ideal gas at 1 Torr, and holds while adsorbed molecules mostly desorb again. None is given where they would mostly fill the site.", "rates": [{"celsius": 400, "log10_per_second": {"r²SCAN+rVV10": 3.2, "CCSD(T) on a cluster": 2.4, "HSE06-D3(BJ)": 4.3, "rev-vdW-DF2": 3.0, "RPBE": -0.6, "ωB97M-V on a cluster": 3.5}, "spread_in_decades": 1.9}, {"celsius": 600, "log10_per_second": {"r²SCAN+rVV10": 3.0, "CCSD(T) on a cluster": 2.4, "HSE06-D3(BJ)": 3.8, "rev-vdW-DF2": 2.8, "RPBE": 0.0, "ωB97M-V on a cluster": 3.2}, "spread_in_decades": 1.4}, {"celsius": 800, "log10_per_second": {"r²SCAN+rVV10": 2.8, "CCSD(T) on a cluster": 2.4, "HSE06-D3(BJ)": 3.6, "rev-vdW-DF2": 2.7, "RPBE": 0.4, "ωB97M-V on a cluster": 3.1}, "spread_in_decades": 1.2}, {"celsius": 1000, "log10_per_second": {"r²SCAN+rVV10": 2.8, "CCSD(T) on a cluster": 2.4, "HSE06-D3(BJ)": 3.4, "rev-vdW-DF2": 2.7, "RPBE": 0.8, "ωB97M-V on a cluster": 3.0}, "spread_in_decades": 1.0}]}, {"of": "From the adsorbed complex over the saddle. The molecule can desorb instead, so this doesn't rank gases by how readily they react. In RPBE another saddle or minimum gives a larger rise, so there the step is probably slower.", "rates": [{"celsius": 400, "log10_per_second": {"r²SCAN+rVV10": 11.3, "CCSD(T) on a cluster": 10.1, "HSE06-D3(BJ)": 11.1, "rev-vdW-DF2": 11.0, "RPBE": null, "ωB97M-V on a cluster": 10.2}, "spread_in_decades": 1.2}, {"celsius": 600, "log10_per_second": {"r²SCAN+rVV10": 11.5, "CCSD(T) on a cluster": 10.7, "HSE06-D3(BJ)": 11.4, "rev-vdW-DF2": 11.3, "RPBE": null, "ωB97M-V on a cluster": 10.7}, "spread_in_decades": 0.8}, {"celsius": 800, "log10_per_second": {"r²SCAN+rVV10": 11.7, "CCSD(T) on a cluster": 11.0, "HSE06-D3(BJ)": 11.6, "rev-vdW-DF2": 11.5, "RPBE": null, "ωB97M-V on a cluster": 11.0}, "spread_in_decades": 0.7}, {"celsius": 1000, "log10_per_second": {"r²SCAN+rVV10": 11.8, "CCSD(T) on a cluster": 11.2, "HSE06-D3(BJ)": 11.7, "rev-vdW-DF2": 11.7, "RPBE": null, "ωB97M-V on a cluster": 11.3}, "spread_in_decades": 0.6}]}, {"of": "Backwards from the path's end over the saddle.", "rates": [{"celsius": 400, "log10_per_second": {"r²SCAN+rVV10": -4.3, "CCSD(T) on a cluster": -4.9, "HSE06-D3(BJ)": -4.2, "rev-vdW-DF2": -3.2, "RPBE": -3.2, "ωB97M-V on a cluster": -4.4}, "spread_in_decades": 1.7}, {"celsius": 600, "log10_per_second": {"r²SCAN+rVV10": -0.5, "CCSD(T) on a cluster": -1.0, "HSE06-D3(BJ)": -0.4, "rev-vdW-DF2": 0.4, "RPBE": 0.4, "ωB97M-V on a cluster": -0.6}, "spread_in_decades": 1.4}, {"celsius": 800, "log10_per_second": {"r²SCAN+rVV10": 1.9, "CCSD(T) on a cluster": 1.5, "HSE06-D3(BJ)": 2.0, "rev-vdW-DF2": 2.6, "RPBE": 2.6, "ωB97M-V on a cluster": 1.8}, "spread_in_decades": 1.1}, {"celsius": 1000, "log10_per_second": {"r²SCAN+rVV10": 3.5, "CCSD(T) on a cluster": 3.2, "HSE06-D3(BJ)": 3.6, "rev-vdW-DF2": 4.1, "RPBE": 4.1, "ωB97M-V on a cluster": 3.5}, "spread_in_decades": 0.9}]}]}, "notes": ["In the potential, 1 of the 8 paths that were found reached the product with no saddle.", "HSE06-D3(BJ)'s values, and those on a cluster that build on them, are less sure, since the program warned of the surface before the step (dispersion reference change)."], "states": {"about": "All of these are r²SCAN+rVV10's, unless a key names another method. An atom's number is its place in the cell, and a bonded neighbour is any atom within about 1.3 times the sum of the covalent radii, which at a saddle can be a mere contact. Energies count from the surface before the step, with any arriving gas far away. An imaginary wavenumber is from DFT's curvature along a direction that the optimiser's model gave, so its size is a lower limit. Stiff vibrations are the harmonic ones above 1300 cm⁻¹, of the atoms around the reacting bonds alone. Bader's charges are left out where their basins were doubtful, and on a slab with covalent bonds between like atoms, where their signs can mislead. Löwdin's are on another scale, and are too positive by the electrons that their orbitals miss, as their mean shows. A slab's gap and edges are those of the whole thin slab at its k-points, surface states and underside included, so they aren't the material's own. Those points omit Γ, so they can overstate even the slab's gap, and serve only to compare states. Where a molecule has no bound empty level, its LUMO is a state of its box. The dipole is the whole cell's, and is positive where its positive end is on top.", "in_order": [{"state": "the surface before the step", "is": "a minimum", "bonded_neighbours_Å": {"Si11": "Si12 2.30, Si23 2.38, Si27 2.38", "Si12": "Si11 2.30, Si28 2.33, Si24 2.33"}, "loewdin_charges_e": {"Si11": -0.14, "Si12": 0.22, "mean of all atoms": 0.04}, "gap_eV": {"r²SCAN+rVV10": 1.17, "HSE06-D3(BJ)": 1.56}, "band_edges_from_the_vacuum_eV": {"r²SCAN+rVV10": {"highest_filled": -5.15, "lowest_empty": -3.97}, "HSE06-D3(BJ)": {"highest_filled": -5.33, "lowest_empty": -3.77}}, "dipole_e_Å": 0.14}, {"state": "the arriving gas", "is": "a molecule of SiH₃Cl", "lengths_Å": {"Si159–Cl160": 2.05}, "stiff_vibrations_per_cm": [2246, 2255, 2256], "bonded_neighbours_Å": {"Si159": "H162 1.48, H161 1.48, H163 1.48, Cl160 2.05", "Cl160": "Si159 2.05"}, "loewdin_charges_e": {"Si159": 0.8, "Cl160": -0.26, "mean of all atoms": 0.06}, "homo_lumo_gap_eV": {"r²SCAN+rVV10": 7.31, "HSE06-D3(BJ)": 7.88}}, {"state": "the adsorbed complex", "is": "a minimum off the path, the lowest that was found with the gas whole, which may lie at another site", "energy_eV": -0.43, "lengths_Å": {"Si159–Cl160": 2.14, "Cl160–Si12": 2.49, "Si159–H153": 2.32}, "stiff_vibrations_per_cm": [2249, 2284, 2286], "bonded_neighbours_Å": {"Si12": "Si28 2.36, Si24 2.36, Si11 2.36, Cl160 2.49", "H153": "Si9 1.52", "Si159": "H163 1.47, H161 1.47, H162 1.47, Cl160 2.14", "Cl160": "Si159 2.14, Si12 2.49"}, "loewdin_charges_e": {"Si12": 0.26, "H153": -0.09, "Si159": 0.73, "Cl160": -0.11, "mean of all atoms": 0.04}, "gap_eV": {"r²SCAN+rVV10": 1.52, "HSE06-D3(BJ)": 1.93}, "dipole_e_Å": 0.39, "other_bonds_since_the_reactants": "Si12–Cl160 formed"}, {"state": "the path's start", "is": "a minimum", "energy_eV": -0.39, "lengths_Å": {"Si159–Si12": 3.73, "Cl160–Si11": 2.65, "Si159–Cl160": 2.11}, "stiff_vibrations_per_cm": [2247, 2278, 2298], "bonded_neighbours_Å": {"Si11": "Si23 2.34, Si27 2.34, Si12 2.35, Cl160 2.65", "Si12": "Si11 2.35, Si24 2.39, Si28 2.39", "Si159": "H161 1.47, H162 1.47, H163 1.48, Cl160 2.11", "Cl160": "Si159 2.11, Si11 2.65"}, "loewdin_charges_e": {"Si11": 0.25, "Si12": -0.23, "Si159": 0.77, "Cl160": -0.15, "mean of all atoms": 0.04}, "gap_eV": {"r²SCAN+rVV10": 1.49, "HSE06-D3(BJ)": 1.91}, "dipole_e_Å": 0.59}, {"state": "the saddle", "is": "a saddle", "energy_eV": -0.26, "lengths_Å": {"Si159–Si12": 3.01, "Cl160–Si11": 2.34, "Si159–Cl160": 2.22}, "angles_deg": {"Cl160–Si159–Si12": 80, "Si159–Cl160–Si11": 103}, "imaginary_wavenumber_per_cm": 134, "stiff_vibrations_per_cm": [2162, 2239, 2280], "bonded_neighbours_Å": {"Si11": "Cl160 2.34, Si23 2.34, Si27 2.34, Si12 2.35", "Si12": "Si11 2.35, Si24 2.38, Si28 2.38", "Si159": "H161 1.47, H162 1.47, H163 1.49, Cl160 2.22", "Cl160": "Si159 2.22, Si11 2.34"}, "loewdin_charges_e": {"Si11": 0.27, "Si12": -0.2, "Si159": 0.68, "Cl160": -0.09, "mean of all atoms": 0.04}, "gap_eV": {"r²SCAN+rVV10": 1.66, "HSE06-D3(BJ)": 2.08}, "dipole_e_Å": 0.4}, {"state": "the path's end", "is": "a minimum", "energy_eV": -2.47, "lengths_Å": {"Si159–Si12": 2.34, "Cl160–Si11": 2.09, "Si159–Cl160": 3.89}, "stiff_vibrations_per_cm": [2198, 2212, 2217], "bonded_neighbours_Å": {"Si11": "Cl160 2.09, Si27 2.35, Si23 2.35, Si12 2.41", "Si12": "Si159 2.34, Si24 2.36, Si28 2.36, Si11 2.41", "Si159": "H163 1.49, H162 1.49, H161 1.49, Si12 2.34", "Cl160": "Si11 2.09"}, "loewdin_charges_e": {"Si11": 0.38, "Si12": -0.01, "Si159": 0.41, "Cl160": -0.25, "mean of all atoms": 0.04}, "gap_eV": {"r²SCAN+rVV10": 1.97, "HSE06-D3(BJ)": 2.42}, "dipole_e_Å": 0.08}]}, "structures": {"about": "Positions in Å of the reacting groups and the atoms that hold them, with the vacuum along +z. The slab is periodic in its plane, so two bonded atoms may be printed a cell apart. The minima and saddles are r²SCAN+rVV10's.", "the path's start": "Si11 8.70 7.69 14.65; Si12 10.98 7.68 15.25; Si23 7.80 5.73 13.74; Si24 11.41 5.83 13.80; Si27 7.80 9.64 13.74; Si28 11.41 9.54 13.81; Si159 8.95 8.41 18.29; Cl160 7.46 7.69 16.99; H161 9.88 7.30 18.56; H162 9.58 9.57 17.64; H163 8.19 8.80 19.49", "the saddle": "Si11 8.61 7.69 14.72; Si12 10.91 7.69 15.18; Si23 7.79 5.72 13.74; Si24 11.42 5.82 13.80; Si27 7.79 9.65 13.74; Si28 11.42 9.56 13.80; Si159 9.94 7.97 18.01; Cl160 7.99 7.71 16.97; H161 10.76 6.76 18.18; H162 10.57 9.28 17.78; H163 9.16 8.10 19.28", "the path's end": "Si11 8.41 7.69 14.94; Si12 10.82 7.69 14.99; Si23 7.79 5.75 13.76; Si24 11.42 5.76 13.77; Si27 7.79 9.62 13.76; Si28 11.43 9.61 13.77; Si159 11.53 7.68 17.22; Cl160 7.66 7.69 16.89; H161 13.02 7.65 17.27; H162 11.05 8.89 17.91; H163 11.00 6.47 17.91"}, "run_times": ["relaxations with the learned potential PET-MAD and D3(BJ) (158 atoms): 36 s on 8 vCPUs (Intel Xeon).", "search for the step's paths with the learned potential PET-MAD and D3(BJ) (163 atoms): 3,024 s on 16 vCPUs (AMD EPYC).", "r²SCAN+rVV10 relaxation in our DFT code, with the learned potential PET-MAD choosing the steps, 3 runs (158 to 163 atoms): 67 to 302 s each on 16 vCPUs (AMD EPYC, Intel Xeon).", "r²SCAN+rVV10 single point in our DFT code, with a search for lower electronic states, 6 runs (158 to 163 atoms): 114 to 238 s each on 16 vCPUs (AMD EPYC).", "r²SCAN+rVV10 relaxation of a molecule in our DFT code, with the learned potential PET-MAD choosing the steps (5 atoms): 15 s on 8 vCPUs (AMD EPYC).", "r²SCAN+rVV10 single point of a molecule in our DFT code, with a search for lower electronic states (5 atoms): 17 s on 8 vCPUs (AMD EPYC).", "r²SCAN+rVV10 search for saddles and their ends in our DFT code, with the learned potential PET-MAD choosing the steps (163 atoms): 1,316 s on 16 vCPUs (AMD EPYC).", "rev-vdW-DF2 single point of a molecule in our DFT code, with a search for lower electronic states (5 atoms): 19 s on 8 vCPUs (AMD EPYC).", "RPBE single point of a molecule in our DFT code, with a search for lower electronic states (5 atoms): 10 s on 8 vCPUs (AMD EPYC).", "HSE06-D3(BJ) single point of a molecule in our DFT code, with a search for lower electronic states (5 atoms): 18 s on 8 vCPUs (AMD EPYC).", "rev-vdW-DF2 single point in our DFT code, with a search for lower electronic states (158 atoms): 67 s on 16 vCPUs (AMD EPYC).", "RPBE single point in our DFT code, with a search for lower electronic states (158 atoms): 57 s on 16 vCPUs (AMD EPYC).", "HSE06-D3(BJ) single point in our DFT code, with a search for lower electronic states (158 atoms): 22 s on one H200.", "rev-vdW-DF2 single points on 4 structures in our DFT code, with a search for lower electronic states (163 atoms): 993 s on 16 vCPUs (Intel Xeon).", "RPBE single points on 4 structures in our DFT code, with a search for lower electronic states (163 atoms): 639 s on 16 vCPUs (Intel Xeon).", "HSE06-D3(BJ) single points on 4 structures in our DFT code, with a search for lower electronic states (163 atoms): 87 s on one H100.", "r²SCAN+rVV10 force constants by finite differences in our DFT code, 5 runs (158 to 163 atoms): 352 to 1,274 s each on 16 vCPUs (AMD EPYC).", "r²SCAN+rVV10 force constants by finite differences in our DFT code (5 atoms): 81 s on 8 vCPUs (AMD EPYC).", "single points of a molecule or a capped cluster in HSE06-D3(BJ), ωB97M-V, r²SCAN+rVV10, in a triple-zeta basis, in our DFT code, 6 runs (5 to 26 atoms): 8 to 79 s each on 8 vCPUs (AMD EPYC, Intel Xeon).", "CCSD(T) of a molecule or a capped cluster in a triple-zeta basis, with MP2 in a quadruple-zeta one, in our DFT code, 5 runs (21 to 26 atoms): 60 to 294 s each on 32 vCPUs (AMD EPYC, Intel Xeon).", "CCSD(T) of a molecule or a capped cluster in a triple-zeta basis, with MP2 in a quadruple-zeta one, in our DFT code (5 atoms): 10 s on 8 vCPUs (AMD EPYC)."]}